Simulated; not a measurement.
{"formula": "Sr2Co2O5", "space_group": "Pm", "property": "band gap", "method": {"name": "HSE06, without phonons or spin–orbit coupling", "program": "dft", "known_error": "In our tests HSE06 and r²SCAN disagreed on which magnets are half-metals, as on Co₂MnSi and Co₂FeSi, and we have no test of one spin's gap against measurement."}, "notes": ["HSE06 exaggerates a metal's splitting of the spins, and can make a half-metal of one that really has no such gap, or no moments.", "The calculation keeps the crystal's symmetry, so it could miss a gap that needs orbitals or charges to order, or atoms to pair.", "The remaining notes are on the crystal's structure and ground state.", "r²SCAN+U can choose the wrong magnetic order, or give one to a crystal that really has none.", "With a U, an order of the d orbitals can distort a crystal far more than it really does."], "caution": "The crystal's structure or ground state is in some doubt; see the notes after the results.", "values": {"band_gap_eV": 0.0, "gap_of_one_spin_eV": 3.0, "sizes_of_the_largest_moments_within_atomic_spheres_μB": {"Co": 3.03, "O": 0.39}}, "measured": ["Measured on SrCoO2.5 (Ima2): ordered moment 3.12 μB (for Co, give or take 0.13, the larger of two, on the octahedral site, at 10 K, by neutron diffraction, on a powder)."], "structure": {"cell": {"a": 5.369, "b": 16.111, "c": 5.511, "beta": 90.06}, "sites": [["Sr", "2c", 0, 0.1385, 0], ["Sr", "2c", 0.0017, 0.356, 0.9768], ["Sr", "2c", 0.4998, 0.1385, 0.478], ["Sr", "2c", 0.5034, 0.357, 0.4992], ["Co", "1a", 0.464, 0, 0.9261], ["Co", "1a", 0.964, 0, 0.5522], ["Co", "1b", 0.0506, 0.5, 0.4112], ["Co", "1b", 0.5422, 0.5, 0.0399], ["Co", "2c", 0.0018, 0.2427, 0.4885], ["Co", "2c", 0.5019, 0.2437, 0.9897], ["O", "1a", 0.1084, 0, 0.8714], ["O", "1a", 0.6087, 0, 0.6072], ["O", "1b", 0.385, 0.5, 0.358], ["O", "1b", 0.8968, 0.5, 0.1164], ["O", "2c", 0.0133, 0.107, 0.4536], ["O", "2c", 0.2501, 0.255, 0.2384], ["O", "2c", 0.2521, 0.2447, 0.7373], ["O", "2c", 0.4937, 0.3952, 0.9505], ["O", "2c", 0.5124, 0.1072, 0.024], ["O", "2c", 0.7512, 0.2547, 0.2413], ["O", "2c", 0.7528, 0.2442, 0.739], ["O", "2c", 0.9852, 0.4003, 0.5355]], "relaxed_in": "r²SCAN+U (U = 2.3 eV on Co)", "starting_structure": "a calculated one from the Open Quantum Materials Database"}, "ground_state": {"method": "r²SCAN+U", "program": "dft", "energy_above_hull_meV_per_atom": 25, "band_gap_eV": 0.0, "magnetic_order": "ferrimagnetic", "kind_of_order_is_decided_in_this_method": false}, "notes_on_the_results": {"notes": ["It is a half-metal in HSE06: the spin of the negative moments has a gap of 3.00 eV, with the Fermi level about 0.9 eV above the gap's lower edge.", "In r²SCAN+U it is a half-metal too.", "The remaining notes are on the crystal's structure and ground state.", "The crystal's relaxation began in space group Pnma with 36 atoms in the primitive cell, and didn't keep that symmetry.", "Another structure of this formula, one from the Materials Project in space group Pnma, lies 23 meV per atom below the crystal.", "The crystal comes out as a metal with its U, which suits insulators: a U favours moments, and an order of charges or orbitals that would open a gap can be missed."]}, "run_times": {"this_property": ["HSE06 single point with band energies, 2 runs (36 atoms, 36 k-points, bands at 12 k-points, spin-polarised): 5.5 to 11 min each on 32 vCPUs.", "PBEsol+U single point, 2 runs (36 atoms, 9 k-points, spin-polarised): 36 s to 2.4 min each on 4 vCPUs.", "PBEsol+U search for the lowest filling of the orbitals (36 atoms, 9 k-points, spin-polarised, light settings): 16 min on 4 vCPUs (Intel Xeon).", "Together these used 10 vCPU-hours."]}}